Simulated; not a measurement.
{"formula": "ScRhSi2", "space_group": "Pnma", "property": "electric field gradients and quadrupole couplings", "method": {"name": "r²SCAN", "program": "dft", "known_error": "In our tests on 74 crystals, 83 quadrupole couplings of various elements lay typically 10% from the measured ones, and within 25% four times in five, though small ones can be far off."}, "notes": ["The gradients are for atoms at rest. Vzz is the tensor's principal value of largest size. A coupling is the size of eQVzz/h, for the isotope's tabulated quadrupole moment Q (Stone, IAEA, INDC(NDS)-0833, 2021). A site's number counts its element's sites in the structure's order."], "caution": "Some of these results are doubtful; see the notes after them.", "values": {"sites": {"Sc": {"Vzz_1e21_V_per_m2": -2.01, "asymmetry": 0.36, "Vzz_axis": "at 39° to its shortest bond (to Si)", "isotope": "45Sc", "quadrupole_coupling_size_MHz": 10.7, "highest_NQR_line_MHz": 2.26}, "Rh": {"Vzz_1e21_V_per_m2": -3.47, "asymmetry": 0.52}, "Si1": {"Vzz_1e21_V_per_m2": 1.13, "asymmetry": 0.17}, "Si2": {"Vzz_1e21_V_per_m2": -0.88, "asymmetry": 0.79}}}, "structure": {"cell": {"a": 6.308, "b": 4.025, "c": 9.52}, "sites": [["Sc", "4c", 0.2391, 0.25, 0.3179], ["Rh", "4c", 0.0837, 0.25, 0.5991], ["Si", "4c", 0.2324, 0.25, 0.0284], ["Si", "4c", 0.4556, 0.25, 0.6579]], "relaxed_in": "r²SCAN", "starting_structure": "a measured one from the Crystallography Open Database"}, "ground_state": {"method": "r²SCAN", "program": "dft", "energy_above_hull_meV_per_atom": 0, "magnetic_order": "none"}, "notes_on_the_results": {"notes": ["At Rh, Si1 and Si2, a coarser mesh of k-points may change the gradient by up to a quarter, or by 0.04 × 10²¹ V/m² where it is small."]}, "run_times": {"this_property": ["r²SCAN single point with electric field gradients, 2 runs (16 atoms): 9 s (360 k-points) and 19 s (770 k-points) on 16 vCPUs (Intel Xeon)."]}}